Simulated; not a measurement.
{"formula": "LaCoN3", "space_group": "P-1", "property": "band gap", "method": {"name": "HSE06, without phonons or spin–orbit coupling, but for the values that name the coupling", "program": "dft", "known_error": "In our tests on eight compounds of Cr, Fe, Co or Ni without moments, HSE06's gap was always wider than the measured one, by 0.5 to 2.3 eV, about as much as it lay above plain r²SCAN's."}, "notes": ["If this gap lies between the filled and the empty d levels of Co, HSE06 may overstate it, since in pyrite it sets such levels over 1 eV farther apart than GW does (Zhang and Jiang, 2021, Front. Chem. 9, 747972).", "HSE06's band edges were sought on its k-mesh, at points where the ground state's bands lie at or near their edges, and where its own levels pointed to a narrower gap. So a place that symmetry doesn't fix is usually taken from those bands, and is only rough.", "The change that spin–orbit coupling makes to the gap is from HSE06 made self-consistent with it.", "Coordinates of k are in the reciprocal axes of the conventional cell.", "The remaining notes are on the crystal's structure and ground state.", "r²SCAN puts the magnetic metals Cr, Fe and Co too low in energy beside many of their compounds, so this crystal's energy above the hull may be too high."], "caution": "The crystal's structure or ground state is in some doubt; see the notes after the results.", "values": {"band_gap_eV": 0.93, "gap_type": "indirect", "valence_top_at": "zone-boundary point k = (0, 0.5, 0)", "conduction_bottom_at": "near k = (0.13, −0.21, 0.33)", "least_direct_gap_eV": 1.19, "least_direct_gap_at": "near k = (0.13, −0.21, 0.33)", "band_gap_with_spin_orbit_eV": 0.93, "least_direct_gap_with_spin_orbit_eV": 1.18}, "structure": {"cell": {"a": 4.356, "b": 5.389, "c": 6.375, "alpha": 73.1, "beta": 75.31, "gamma": 76.19}, "sites": [["La", "2i", 0.2322, 0.3191, 0.2375], ["Co", "2i", 0.1637, 0.1007, 0.8487], ["N", "2i", 0.1659, 0.7422, 0.9506], ["N", "2i", 0.2565, 0.7438, 0.4241], ["N", "2i", 0.4812, 0.2127, 0.6702]], "relaxed_in": "r²SCAN", "starting_structure": "a calculated one from the Alexandria database"}, "ground_state": {"method": "r²SCAN", "program": "dft", "energy_above_hull_meV_per_atom": 38, "band_gap_eV": 0.23, "magnetic_order": "none"}, "notes_on_the_results": {"notes": ["The remaining notes are on the crystal's structure and ground state.", "The crystal's relaxation moved far from the starting structure."]}, "run_times": {"this_property": ["HSE06 single point with band energies, 2 runs (10 atoms): 15 s (60 k-points, bands at 11 k-points) and 29 s (120 k-points, bands at 9 k-points) on 16 vCPUs (AMD EPYC).", "HSE06 single point, 2 runs (10 atoms): 13 s (60 k-points) and 27 s (120 k-points) on 16 vCPUs (AMD EPYC).", "r²SCAN+SOC single point with band energies (10 atoms, 90 k-points, with a search for the band edges over many further k-points): 17 s on 16 vCPUs (AMD EPYC).", "HSE06+SOC single point with band energies (10 atoms, 60 k-points, bands at 4 k-points): 1.8 min on 16 vCPUs (AMD EPYC).", "Together these used 55 vCPU-minutes."]}}